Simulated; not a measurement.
{"formula": "ScNi2Sn", "space_group": "Fm-3m", "property": "surface energy and work function", "of": {"face": "(1 0 0)", "termination": "half a plane of Ni, with ScSn at 1.55 Å beneath it as cut"}, "method": {"name": "r²SCAN on a slab", "program": "dft", "known_error": "In our r²SCAN tests, work functions were 0.2 eV too low on average and up to 0.7 (37 faces of 16 crystals), and five elements' mean surface energies within 21% of measurement; compounds' are untested."}, "notes": ["The slab has no spin, so any moment that Ni would take up at the face is left out.", "The surface stress is rough: in our test on one face of a metal, it went from 0.8 to 1.9 N/m with the mesh and the thickness.", "The cut leaves half of one plane on each side, and a face that ends in a whole plane can have very different values.", "The cut breaks 20.7 Ni–Ni (3.10 Å), 20.7 Ni–Sn (2.69 Å), 20.7 Sc–Ni (2.69 Å) and 10.4 Sc–Sn (3.10 Å) bonds per nm², for the two new faces together.", "The slab is bare and stoichiometric. A learned potential (PET-OMat) chose its cut and starting positions, from which r²SCAN relaxed it. A reconstruction may have been missed, and no other thickness was tried.", "The values leave out spin–orbit coupling."], "values": {"surface_energy_J_per_m2": 1.78, "work_function_eV": 4.18, "tensile_surface_stress_averaged_over_directions_N_per_m": 1.0, "outer_atoms_move_out_from_slab_middle_A": {"Ni": -0.33}}, "structure": {"cell": {"a": 6.21}, "sites": [["Sc", "4a", 0, 0, 0], ["Ni", "8c", 0.25, 0.25, 0.25], ["Sn", "4b", 0.5, 0.5, 0.5]], "relaxed_in": "r²SCAN", "starting_structure": "a measured one from the Crystallography Open Database", "slab": {"atoms": 40, "thickness_A": 15.5, "surface_cell": {"a": 4.39, "b": 8.78, "gamma": 90.0}}}, "ground_state": {"method": "r²SCAN", "program": "dft", "energy_above_hull_meV_per_atom": 5, "magnetic_order": "none"}, "notes_on_the_results": {"notes": ["Another cut of this face gives 1.74 J/m², as the mean of its two sides."]}, "run_times": {"this_property": ["The learned potential PET-OMat, first guess at the structure, which DFT may not use (4 atoms): 7 s on 4 vCPUs (AMD EPYC).", "The learned potential PET-OMat, screening and relaxations of candidate slabs, 3 runs (at most 112 atoms): from 20 s (1 face) to 63 s (8 faces) on 16 vCPUs (Intel Xeon), summing to 1.8 min.", "r²SCAN relaxation in a fixed cell, 5 runs (cell with vacuum): from 16 s (20 atoms, 81 k-points, 3 steps) to 94 s (32 atoms, 45 k-points, 10 steps) on 16 vCPUs (AMD EPYC), summing to 3.5 min.", "r²SCAN single point, 6 runs: from 23 s (20 atoms, 169 k-points, cell with vacuum) to 67 s (40 atoms, 91 k-points, cell with vacuum) on 16 vCPUs (AMD EPYC), summing to 4.1 min.", "r²SCAN single point, 4 runs: from 34 s (4 atoms, 3,211 k-points) to 63 s (4 atoms, 3,510 k-points) on 4 vCPUs (AMD EPYC), summing to 3.3 min.", "Together these used 2.7 vCPU-hours.", "These runs were for 5 cuts of its faces together."]}}